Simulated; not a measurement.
{"formula": "La3Mg2Ag3In", "space_group": "Amm2", "property": "Bader charges", "method": {"name": "r²SCAN, with Bader's analysis of the density", "program": "our DFT code", "known_error": "In our tests on over 100 crystals, our DFT code's and VASP's mean charges of an element differed by 0.01 e in the median, and by about 0.3 e at most, in perchlorates, where our DFT code's match a calculation with all the electrons."}, "notes": ["Sites are numbered by element in the order of the structure's list, and are given only where an element's atoms differ by 0.05 e or more.", "A Bader charge is not an oxidation state: in a salt it's usually smaller, and in an alloy it also counts how the atoms share the space.", "Our own script averages the atoms' charges, and gives any maximum of the density on a bond between two like atoms of a non-metal or metalloid to those atoms.", "Electrons between the atoms, as in an electride, count as an atom's unless the density has a maximum there."], "structure": {"cell": {"a": 4.492, "b": 13.354, "c": 7.819}, "sites": [["La", "2a", 0, 0, 0], ["La", "4d", 0, 0.2039, 0.3639], ["Mg", "4e", 0.5, 0.1173, 0.6906], ["Ag", "2a", 0, 0, 0.5851], ["Ag", "4e", 0.5, 0.1682, 0.0695], ["In", "2b", 0.5, 0, 0.3374]], "relaxed_in": "r²SCAN", "starting_structure": "a calculated one, made by putting other elements into a structure from the Materials Project or the Crystallography Open Database and relaxing it with the learned potential PET-OMat"}, "values": {"mean_charges_e": {"La": 1.3, "Mg": 1.18, "Ag": -1.83, "In": -0.79}, "charges_of_unlike_sites_e": {"Ag1": -2.05, "Ag2": -1.72}, "mean_basin_volumes_Å3": {"La": 25.8, "Mg": 10.7, "Ag": 35.1, "In": 30.4}}, "ground_state": {"method": "r²SCAN", "program": "our DFT code", "energy_above_hull_meV_per_atom": 9, "magnetic_order": "none"}, "run_times": {"this_property": ["Our DFT code, r²SCAN single point with Bader charges (9 atoms, 384 k-points): 67 s on 4 vCPUs (AMD EPYC)."]}}